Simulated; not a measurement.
{"formula": "Mg6Cu16Si7", "space_group": "Fm-3m", "property": "electric field gradients and quadrupole couplings", "method": {"name": "r²SCAN", "program": "dft", "known_error": "In our tests on 74 crystals, 83 quadrupole couplings of various elements lay typically 10% from the measured ones, and within 25% four times in five, though small ones can be far off."}, "notes": ["The gradients are for atoms at rest. Vzz is the tensor's principal value of largest size. A coupling is the size of eQVzz/h, for the isotope's tabulated quadrupole moment Q (Stone, IAEA, INDC(NDS)-0833, 2021). A site's number counts its element's sites in the structure's order."], "values": {"sites": {"Mg": {"Vzz_1e21_V_per_m2": 1.09, "asymmetry": 0.0, "isotope": "25Mg", "quadrupole_coupling_size_MHz": 5.23, "highest_NQR_line_MHz": 1.57}, "Cu1": {"Vzz_1e21_V_per_m2": -1.33, "asymmetry": 0.0, "Vzz_axis": "along ⟨111⟩ (towards a neighbouring Si)", "isotope": "63Cu", "quadrupole_coupling_size_MHz": 7.07, "highest_NQR_line_MHz": 3.54}, "Cu2": {"Vzz_1e21_V_per_m2": 1.82, "asymmetry": 0.0, "Vzz_axis": "along ⟨111⟩", "isotope": "63Cu", "quadrupole_coupling_size_MHz": 9.69, "highest_NQR_line_MHz": 4.84}, "Si1": {"Vzz_1e21_V_per_m2": 0.0}, "Si2": {"Vzz_1e21_V_per_m2": -2.99, "asymmetry": 0.12}}}, "structure": {"cell": {"a": 11.584}, "sites": [["Mg", "24e", 0.2965, 0, 0], ["Cu", "32f", 0.1201, 0.1201, 0.1201], ["Cu", "32f", 0.3319, 0.3319, 0.3319], ["Si", "4a", 0, 0, 0], ["Si", "24d", 0, 0.25, 0.25]], "relaxed_in": "r²SCAN", "starting_structure": "a measured one from the Crystallography Open Database"}, "ground_state": {"method": "r²SCAN", "program": "dft", "energy_above_hull_meV_per_atom": 0, "magnetic_order": "none"}, "notes_on_the_results": {"notes": ["By Löwdin's projections, Cu1's d orbitals hold 9.76 electrons, and dxy + dx²−y² − (dxz + dyz)/2 − dz² is +0.02, with z along the axis of Vzz; Cu2's d orbitals hold 9.75 electrons, and dxy + dx²−y² − (dxz + dyz)/2 − dz² is −0.06, with z along the axis of Vzz. These counts move charge from anions to cations, so they compare only between sites with like neighbours, and to about 0.03 electron. A positive imbalance makes Vzz more positive, but uneven p orbitals, which aren't counted, often outweigh it.", "At Mg and Si2, a coarser mesh of k-points may change the gradient by up to a quarter, or by 0.04 × 10²¹ V/m² where it is small."]}, "run_times": {"this_property": ["r²SCAN single point with electric field gradients (29 atoms, 7×7×7 k-mesh): 21 s on 16 vCPUs (AMD EPYC).", "r²SCAN single point with electric field gradients (29 atoms, 5×5×5 k-mesh): 24 s on 4 vCPUs (AMD EPYC).", "r²SCAN single point (29 atoms, 6×6×6 k-mesh): 50 s on 4 vCPUs (AMD EPYC).", "Together these used 11 vCPU-minutes."]}}